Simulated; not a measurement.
{"formula": "Cs2CaMgAs2", "space_group": "P-4m2", "property": "band gap", "method": {"name": "HSE06, without phonons or spin–orbit coupling, but for the values that name the coupling", "program": "dft", "known_error": "In our tests on 150 semiconductors to which it gave 1 to 4 eV, HSE06 missed the measured gap by 0.3 eV on average, and was up to about 1 eV too narrow in ionic ones."}, "notes": ["HSE06's band edges were sought on its k-mesh, at points where the ground state's bands lie at or near their edges, and where its own levels pointed to a narrower gap. So a place that symmetry doesn't fix is usually taken from those bands, and is only rough.", "In our tests on 16 gaps under 4 eV, HSE06 with the coupling was 0.2 eV narrower than measured on average, and it can be 1 eV narrower in an ionic crystal.", "Coordinates of k are in the reciprocal axes of the conventional cell."], "values": {"band_gap_eV": 1.96, "gap_type": "indirect", "valence_top_at": "near k = (0.34, 0, 0)", "conduction_bottom_at": "Γ", "least_direct_gap_eV": 2.07, "least_direct_gap_at": "Γ", "band_gap_with_spin_orbit_eV": 1.89}, "structure": {"cell": {"a": 4.871, "c": 8.375}, "sites": [["Cs", "2g", 0, 0.5, 0.3673], ["Ca", "1a", 0, 0, 0], ["Mg", "1b", 0.5, 0.5, 0], ["As", "2g", 0, 0.5, 0.822]], "relaxed_in": "r²SCAN+rVV10", "starting_structure": "a calculated one from the Open Quantum Materials Database"}, "ground_state": {"method": "r²SCAN+rVV10", "program": "dft", "energy_above_hull_meV_per_atom": 15, "band_gap_eV": 1.67, "magnetic_order": "none"}, "notes_on_the_results": {"notes": ["The gap with spin–orbit coupling is HSE06's, less the 0.07 eV that the coupling takes from the gap in r²SCAN on this structure."]}, "run_times": {"this_property": ["HSE06 single point with band energies (6 atoms, 75 k-points, bands at 6 k-points): 26 s on 16 vCPUs (Intel Xeon).", "r²SCAN single point, 2 runs (6 atoms): 8 s (75 k-points) and 14 s (192 k-points) on 4 vCPUs (Intel Xeon).", "r²SCAN single point with band energies, 3 runs (6 atoms, 75 k-points): from 10 s (bands at 13 k-points) to 16 s (bands at 59 k-points) on 4 vCPUs (Intel Xeon), summing to 38 s.", "r²SCAN+SOC single point with band energies (6 atoms, 75 k-points, with a search for the band edges over many further k-points): 21 s on 16 vCPUs (Intel Xeon).", "Together these used 17 vCPU-minutes.", "Of these, the runs added for a study of the band edges with spin–orbit coupling (methods run: r²SCAN, r²SCAN+SOC) used 9.6 vCPU-minutes.", "A calculation may also rest on runs that weren't added for it."]}}